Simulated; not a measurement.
{"formula": "Rb3MgCd2Cl9", "space_group": "P-3m1", "property": "refractive index and optical absorption", "method": {"name": "r²SCAN+rVV10 by independent particles, moved to HSE06's gap, without excitons, local fields, phonons or spin–orbit coupling", "program": "dft", "known_error": "In our tests on 54 crystals with direct gaps over 1.2 eV, it missed the refractive index measured below the gap by 3% on average, while Abbe numbers were about a quarter too high, and absorption near the edge was often only half the measured."}, "notes": ["The onsets rest on HSE06's gap, which is too narrow in such halides, and leave out excitons, which lower a real edge and so take back part of that error. In our tests on five, that gap lay from 1.5 eV under the measured edge of absorption to 0.3 above it.", "The remaining notes are on the crystal's structure and ground state.", "The gap of a halide in r²SCAN+rVV10 is typically 25 to 35% too narrow, by our tests."], "structure": {"cell": {"a": 7.222, "c": 8.851}, "sites": [["Rb", "1a", 0, 0, 0], ["Rb", "2d", "1/3", "2/3", 0.3315], ["Mg", "1b", 0, 0, 0.5], ["Cd", "2d", "1/3", "2/3", 0.8265], ["Cl", "3e", 0.5, 0, 0], ["Cl", "6i", 0.1624, 0.8376, 0.6613]], "relaxed_in": "r²SCAN+rVV10", "starting_structure": "a calculated one from the Alexandria database"}, "values": {"refractive_index_at_long_wavelengths": 1.73, "electronic_permittivity": 2.98, "refractive_index_at_589_nm": 1.75, "birefringence_at_long_wavelengths": 0.0, "birefringence_at_589_nm": 0.001, "abbe_number": 38, "onset_of_direct_absorption_at_1_per_μm_eV": 4.55, "onset_above_band_gap_eV": 0.41, "onset_of_direct_absorption_at_10_per_μm_eV": 6.63, "direct_absorption_at_589_nm_per_μm": 0, "efficiency_of_an_ideal_solar_cell_0.5_μm_thick_by_direct_absorption_percent": 0.0}, "ground_state": {"method": "r²SCAN+rVV10", "program": "dft", "energy_above_hull_meV_per_atom": 18, "magnetic_order": "none"}, "notes_on_the_results": {"notes": ["Every transition is moved up by 0.72 eV, which makes the least direct gap 4.17 eV, as in HSE06. The band gap in HSE06 is 4.14 eV, and without phonons nothing is absorbed between the two.", "The transition across r²SCAN+rVV10's least direct gap, at Γ, is weak: its Kane energy 2|p|²/m is 0.13 eV, as a mean over polarisations (0.19 across c and 0.00 along c). That is summed over the 2 transitions within about 0.03 eV of the lowest. The first transition at that point whose mean Kane energy is 1 eV or more lies 0.36 eV higher.", "Direct absorption that is under 1 per μm, but can still matter in a thick piece, begins at the least direct gap of 4.17 eV.", "The polarisations' onsets lie close together: their spread, from where one reaches 1 per μm to where all do, is 0.02 eV.", "Up to 11 eV, the mean ε₂, smoothed by 0.1 eV, has peaks of 3.4 at 8.4 eV and 4.1 at 10.3 eV."]}, "run_times": {"this_property": ["HSE06 single point with band energies (15 atoms, 18 k-points, bands at 2 k-points): 34 s on 16 vCPUs (Intel Xeon).", "r²SCAN+rVV10 single point with independent-particle optics (15 atoms, 4×4×4 k-mesh, 142 bands, k·p interpolation between the k-points): 1.7 min on 4 vCPUs (Intel Xeon).", "r²SCAN+rVV10 single point with independent-particle optics (15 atoms, 4×4×4 k-mesh, 1 k-point for the optics, 32 empty bands): 45 s on 4 vCPUs (Intel Xeon).", "Together these used 19 vCPU-minutes."]}}